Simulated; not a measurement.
{"formula": "V3Ge", "space_group": "Pm-3n", "property": "relaxed structure and ground state", "method": {"name": "revPBE+D3", "program": "dft", "in_general": "The crystal is relaxed with density functional theory in a plane-wave PAW code, using revPBE+D3, with spin. That is revPBE, a GGA functional, with the D3(BJ) correction for dispersion forces. DFT starts from a learned potential's guess (PET-MAD or PET-OMat) where that lies near the starting structure, and from the starting structure too where the guess goes far. A few collinear magnetic orders are tried wherever a moment survives, and the relaxation keeps the starting symmetry unless such an order lowers it. All this is at 0 K, for perfectly ordered crystals, without zero-point energy, spin–orbit coupling or a Hubbard U."}, "values": {"volume_Å3_per_atom": 12.67, "density_g_per_cm3": 7.39, "formation_energy_eV_per_atom": -0.414, "band_gap_eV": 0.0, "magnetic_order": "none"}, "structure": {"cell": {"a": 4.663}, "sites": [["V", "6c", 0.25, 0, 0.5], ["Ge", "2a", 0, 0, 0]], "relaxed_in": "revPBE+D3", "starting_structure": "a measured one from the Crystallography Open Database", "before_relaxation": {"space_group": "Pm-3n", "cell": {"a": 4.775}, "sites": [["V", "6c", 0.25, 0, 0.5], ["Ge", "2a", 0, 0, 0]]}}, "measured": ["Measured at an unlisted temperature: a = 4.775 Å (Soviet Physics - Solid State (New York) 20, 2090, 1978; COD 1538974). The relaxed volume is 6.9% smaller."], "notes_on_the_results": {"notes": ["Relaxed V₃Ge: space group Pm-3n, 8 atoms in the primitive cell, 12.67 Å³ per atom, 7.39 g/cm³", "Neighbours: V has 10 V (2 at 2.33 and 8 at 2.86 Å) and 4 Ge at 2.61 Å. Ge has 12 V at 2.61 Å [icosahedron].", "Formation energy: −0.414 eV per atom, from bcc V (space group Im-3m) and Ge (space group Fd-3m).", "Magnetism: no moments. No lower state came from starting with parallel or opposed spins. The first, coarse run had moments, which died in the relaxation.", "Band gap (revPBE+D3): none, so it is a metal. The density of states at the Fermi level, averaged over about 0.1 eV, is 1.82 per eV per atom."]}, "run_times": {"this_calculation": ["revPBE+D3 single point, 11 runs: from 3 s (8 atoms, 500 k-points, light settings) to 2.9 min (16 atoms, 250 k-points, spin-polarised, light settings) on 4 vCPUs (Intel Xeon), summing to 8.4 min.", "revPBE+D3 single point (16 atoms, 6×6×6 k-mesh, spin-polarised, light settings): 27 s on 16 vCPUs (AMD EPYC).", "revPBE+D3 relaxation, 2 runs (8 atoms, 500 k-points, spin-polarised, 5 steps): 57 to 58 s each on 4 vCPUs (Intel Xeon).", "revPBE+D3 single point with band energies, 2 runs (8 atoms, 500 k-points, bands at 85 k-points): 9 s each on 4 vCPUs (Intel Xeon).", "s-dftd3, D3 dispersion energies at several volumes (8 atoms): 1 s on 4 vCPUs (Intel Xeon).", "Together these used 50 vCPU-minutes."]}}